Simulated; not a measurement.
{"formula": "La2SiO5", "space_group": "P2_1/c", "property": "relaxed structure and formation energy", "method": {"name": "r²SCAN", "program": "dft", "known_error": "On oxides and halides in our tests, it missed measured formation enthalpies by 0.07 eV per atom and volumes by 1% on average. Its competing phases and elements may have used one too. Put on one zero, their energies agreed within 0.13 meV per atom in nine of ten, but about one magnetic run in fifty ended in another state."}, "notes": ["A learned potential took the relaxation's first steps, and DFT finished it. No distortion of lower symmetry was looked for, except any that an order of spins or orbitals brings, so the crystal may be unstable against one.", "The hull is built from a list of measured and predicted phases of these elements, in the same method. Most of those were relaxed by a learned potential and then loosely by DFT, which in a few left the potential's cell as it was.", "A label such as La1 counts that element's sites, in the structure's order.", "The formation energy is relative to double hcp La, diamond Si and O₂ molecules.", "The gap in r²SCAN is typically 20 to 30% too narrow, by our tests."], "caution": "Some of these results are doubtful; see the notes after them.", "values": {"formation_energy_eV_per_atom": -3.604, "energy_above_hull_meV_per_atom": 0, "cohesive_energy_eV_per_atom": 6.95, "band_gap_eV": 5.1, "gap_is_direct": false, "least_direct_gap_eV": 5.15, "density_g_per_cm3": 5.46, "volume_Å3_per_atom": 14.67, "magnetic_order": "none", "dimensions_of_bonding": 3, "is_polar": false, "nearest_neighbours_Å": {"Si–O": 1.61, "La–O": 2.39}, "neighbours": {"La1": "7 O at 2.39 to 2.64 Å", "La2": "9 O (8 at 2.46 to 2.66 and 1 at 3.18 Å)", "Si": "4 O (1 at 1.61, 2 at 1.64 and 1 at 1.65 Å) [SiO₄ tetrahedron, angles 103 to 116°]", "O1": "4 La at 2.39 to 2.46 Å", "O2, O3 and O4": "1 Si at 1.64 to 1.65 Å and 3 La at 2.46 to 2.64 Å", "O5": "1 Si at 1.61 Å and 3 La (1 at 2.54, 1 at 2.66 and 1 at 3.18 Å)"}, "shortest_distances_of_other_pairs_Å": {"La–Si": 3.24, "La–La": 3.66}, "lowest_mixture_of_other_formulas": [{"formula": "La4SiO8", "space_group": "Pnma", "share_of_atoms": 0.542, "formation_energy_eV_per_atom": -3.635, "structure_is_by_analogy": true}, {"formula": "La2Si2O7", "space_group": "P-1", "share_of_atoms": 0.458, "formation_energy_eV_per_atom": -3.49, "structure_is_from": "the Materials Project"}], "energy_above_that_mixture_meV_per_atom": -35}, "measured": ["Measured: optical gap 4.94 eV (undoped, indirect-allowed Tauc plot, diffuse reflectance).", "Measured: optical gap 4.94 eV (undoped, indirect Tauc plot, diffuse reflectance)."], "structure": {"cell": {"a": 9.307, "b": 7.591, "c": 7.023, "beta": 108.86}, "sites": [["La", "4e", 0.0106, 0.125, 0.233], ["La", "4e", 0.3895, 0.1566, 0.0947], ["Si", "4e", 0.299, 0.5755, 0.0421], ["O", "4e", 0.112, 0.1269, 0.9531], ["O", "4e", 0.1207, 0.6313, 0.9944], ["O", "4e", 0.2916, 0.0725, 0.3674], ["O", "4e", 0.3656, 0.0372, 0.7515], ["O", "4e", 0.4087, 0.7412, 0.0529]], "relaxed_in": "r²SCAN", "before_relaxation": {"source": "a calculated one from the Materials Project", "space_group": "P2_1/c", "cell": {"a": 9.3, "b": 7.57, "c": 7.012, "beta": 108.75}, "sites": [["La", "4e", 0.011, 0.125, 0.2332], ["La", "4e", 0.3893, 0.1558, 0.0938], ["Si", "4e", 0.2991, 0.5761, 0.0418], ["O", "4e", 0.1123, 0.1266, 0.9527], ["O", "4e", 0.1204, 0.6316, 0.9944], ["O", "4e", 0.2918, 0.0722, 0.3667], ["O", "4e", 0.3658, 0.0373, 0.7511], ["O", "4e", 0.4085, 0.7428, 0.0527]]}}, "notes_on_the_results": {"notes": ["Through its 7 O, La1 shares edges with 8 La and 1 Si, and corners with 1 La and 2 Si. Through its 9 O, La2 shares faces with 3 La, edges with 4 La and 2 Si, and corners with 1 La and 4 Si. Through its 4 O, Si shares edges with 3 La, and corners with 6 La.", "Learned potentials relaxed some other structures of this formula and put them higher, and DFT didn't calculate them, so one may still be lower. The nearest is in space group C2/c, and is estimated to lie about 25 meV per atom higher.", "The relaxed crystal is itself among the listed phases, one from the Materials Project, and the Materials Project or the COD lists a sample in its space group.", "No moments survive from a start with parallel spins.", "The band gap is indirect, from the zone-boundary point k = (0.5, 0, 0) to Γ. The least direct gap lies at the zone-boundary point k = (0.5, 0, 0). Here k is in the reciprocal axes of the conventional cell."]}, "run_times": {"relaxation_and_ground_state": ["The learned potential PET-MAD, first guess at the structure, which DFT may not use (32 atoms): 12 s on 4 vCPUs (AMD EPYC).", "r²SCAN single point, 2 runs (32 atoms): 14 s (90 k-points) and 23 s (24 k-points, spin-polarised) on 16 vCPUs.", "r²SCAN relaxation (32 atoms, 24 k-points, 5 steps): 13 s on 16 vCPUs (AMD EPYC).", "r²SCAN single point with band energies, 2 runs (32 atoms, 24 k-points): 8 s (bands at 29 k-points) and 22 s (bands at 76 k-points) on 16 vCPUs.", "Together these used 22 vCPU-minutes."]}}